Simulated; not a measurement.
{"formula": "Sr6YGa(BO3)6", "space_group": "R-3", "property": "large polarons", "method": {"name": "r²SCAN, by Fröhlich's model and Feynman's solution of it, from the band masses, the Born charges and the vibrations at Γ", "program": "dft", "known_error": "In our tests on six simple semiconductors and halides, the electrons' coupling lay within 20% of the value that follows from measurements in five (listed by Devreese, arXiv:cond-mat/0004497) and was half of it in CuCl (whose measured phonon we took from memory), and holes, edges of d or f bands and compounds of Pb, Bi or Po weren't tested."}, "notes": ["Masses are in electron masses, at the polar phonons' energy from each band edge, and α is the Fröhlich coupling. The model leaves out short-range forces, which can trap a carrier whatever its α.", "Here k is in the reciprocal vectors of the cell that is given.", "The remaining notes are on the crystal's structure and ground state.", "The gap in r²SCAN is typically 20 to 30% too narrow, by our tests."], "structure": {"cell": {"a": 12.189, "c": 9.134}, "sites": [["Sr", "18f", 0.0422, 0.4715, 0.305], ["Y", "3a", 0, 0, 0], ["Ga", "3b", 0, 0, 0.5], ["B", "18f", 0.057, 0.1919, 0.2419], ["O", "18f", 0.0071, 0.2629, 0.1913], ["O", "18f", 0.0323, 0.8714, 0.1511], ["O", "18f", 0.0433, 0.1563, 0.388]], "relaxed_in": "r²SCAN", "starting_structure": "a calculated one from the Materials Cloud three-dimensional crystals database, as copied in the data set Massive Atomic Diversity"}, "values": {"electron_frohlich_coupling": 2.78, "electron_polaron_binding_meV": 162, "electron_polaron_mass_m_e": 0.98, "hole_frohlich_coupling": 14.5, "hole_polaron_binding_meV": null, "hole_polaron_mass_m_e": null, "mean_longitudinal_polar_phonon_meV": 56}, "ground_state": {"method": "r²SCAN", "program": "dft", "energy_above_hull_meV_per_atom": 0, "magnetic_order": "none"}, "notes_on_the_results": {"notes": ["ε∞ is 3.06 and ε₀ is 10.4, and 1/ε∞ − 1/ε₀, as a mean over directions, is 0.231. The longitudinal polar modes that screen most lie between 29 and 167 meV. One mean stands for them only roughly.", "Electrons, at Γ: the conductivity mass is 0.55, and α uses ⟨√m⟩² = 0.54. Summed over the polar modes, α is 2.78, and with a mean phonon of 56 meV the length √(ħ/2mω) is 11.2 Å. The polaron is bound by 162 meV, and its mass is 0.98.", "Holes, at the zone-boundary point k = (0.5, 0, 0.5): the conductivity mass is 26, and α uses ⟨√m⟩² = 15. Summed over the polar modes, α is 14.46, and with a mean phonon of 56 meV the length √(ħ/2mω) is 2.1 Å. The polaron is bound by 1410 meV, and its mass is 22000. With the band's anisotropy, the coupling adds to the polaron's mass, to first order, as α = 16.61 would in a round band. By direction and band, the masses run from about 6.1 to 52 or more, so one mass stands for them only roughly. The polaron's binding and mass count as no value, since so strongly coupled a carrier may well trap itself and hop, which a large polaron's model doesn't describe. Many carriers would lie further from the edge than the band was followed, so the conductivity mass and the polaron's mass are rough.", "Each band within 0.12 eV of an edge is calculated out to 0.4 Å⁻¹ from it, and interpolated smoothly between the calculated directions. The conductivity mass is from the carriers' mean squared speed in those bands, by Boltzmann's weights. Their kT is set to two fifths of the phonons' energy, so that a parabolic band's current would be carried at that energy.", "For the coupling and the range of masses, a band is taken as a parabola in each direction, which understates α and the polaron's mass where it flattens further out. Where it doesn't reach the phonons' energy, the parabola is fitted where it comes nearest to that, and is rough. In the coupling, a split-off band counts by its Boltzmann factor at 300 K, or is left out if it's over 0.04 eV away and flat in some direction. A polaron's mass is the conductivity mass times the factor that Feynman's whole solution gives for the ellipsoid that best fits its band."]}, "run_times": {"this_property": ["r²SCAN DFPT Γ-point phonons, permittivity and Born charges with their ground state (32 atoms, 3×3×3 k-mesh, further k-points of its own for the field's response): 54 s on 16 vCPUs (AMD EPYC).", "r²SCAN single point with band energies, 2 runs (32 atoms, 3×3×3 k-mesh): 23 s (bands at 77 k-points) and 30 s (bands at 189 k-points) on 16 vCPUs (AMD EPYC).", "Together these used 29 vCPU-minutes."]}}